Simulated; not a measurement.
{"material": "amorphous Ge₄₀In₁₇Te₄₃", "nominal_atomic_percent": {"Ge": 40.0, "In": 17.0, "Te": 43.0}, "how_its_cells_were_made": "A learned potential (a NEP) cooled 6 melts of about 100 atoms (starting temperature 1200 K) at 0.7 K/ps, under 0.3 GPa, and another, PET-MAD, annealed them. VASP, in r²SCAN+rVV10 without spin, then relaxed each glass's atoms and volume at 0 K. The melts were cooled under a load, which was chosen to bring six trial glasses near their measured densities. So fast a quench leaves more disorder than a real glass has, and the composition may really crystallise or unmix.", "cell": "Number 1 of 6. One cell's values scatter about the glass's.", "atoms_in_the_cell": {"Ge": 39, "In": 16, "Te": 42}, "structure": {"method": "A learned potential's quench, last relaxed in r²SCAN+rVV10 by our DFT code.", "cubic_cell_side_angstrom": 14.204, "positions_angstrom": {"Ge": [[12.52, 4.12, 13.66], [7.18, 2.41, 2.55], [7.31, 3.82, 6.63], [12.96, 9.99, 2.38], [7.26, 9.97, 9.76], [1.57, 10.49, 12.45], [4.81, 13.33, 9.6], [12.38, 0.06, 6.7], [13.96, 13.98, 2.69], [13.72, 4.2, 11.23], [1.53, 2.17, 4.63], [0.51, 6.83, 2.07], [7.68, 8.32, 4.55], [6.69, 7.5, 6.69], [8.47, 11.59, 0.58], [3.33, 6.41, 5.49], [0.2, 0.23, 12.95], [8.54, 6.96, 8.23], [10.45, 7.69, 13.71], [4.5, 13.21, 13.71], [8.68, 13.67, 4.92], [6.24, 11.47, 13.4], [13.14, 5.54, 3.61], [3.82, 5.64, 13.06], [13.12, 12.91, 10.4], [5.26, 1.44, 10.57], [5.49, 2.82, 0.73], [5.47, 1.19, 13.06], [4.63, 7.98, 12.53], [7.95, 5.66, 10.34], [9.48, 9.11, 9.13], [9.76, 2.63, 2.9], [9.84, 9.62, 4.85], [6.35, 11.9, 10.97], [2.81, 5.94, 1.25], [10.26, 5.13, 14.05], [11.99, 1.41, 2.28], [5.24, 5.46, 6.91], [11.13, 11.41, 3.52]], "In": [[1.96, 6.96, 9.18], [5.86, 1.58, 6.38], [10.75, 9.25, 11.5], [8.54, 13.44, 11.2], [5.35, 11.52, 6.12], [1.62, 1.05, 1.01], [13.56, 9.5, 11.23], [9.04, 3.12, 12.41], [12.77, 9.19, 7.32], [7.17, 6.51, 2.57], [11.47, 2.38, 10.56], [2.15, 10.71, 0.82], [3.32, 3.1, 9.74], [11.49, 3.24, 7.69], [2.58, 13.46, 8.01], [12.25, 6.72, 8.59]], "Te": [[6.6, 10.61, 3.82], [6.3, 0.26, 3.77], [7.71, 2.14, 9.9], [13.04, 8.18, 0.35], [1.64, 2.75, 11.99], [4.2, 7.39, 3.09], [3.26, 3.31, 2.03], [9.94, 13.56, 2.49], [11.67, 1.55, 13.67], [3.36, 9.49, 10.8], [6.8, 13.38, 7.7], [5.37, 9.32, 8.02], [0.06, 0.53, 8.73], [13.36, 12.41, 4.85], [13.64, 12.3, 0.65], [9.96, 5.32, 2.56], [10.71, 13.81, 9.42], [0.25, 10.9, 8.8], [9.46, 2.07, 5.53], [13.8, 3.63, 1.7], [2.02, 8.38, 6.72], [4.98, 9.48, 0.44], [9.13, 9.01, 1.36], [10.68, 5.72, 10.8], [2.47, 13.02, 11.93], [10.26, 10.78, 7.25], [0.06, 4.69, 8.46], [0.68, 6.81, 11.7], [3.06, 2.05, 7.02], [7.23, 8.11, 11.69], [7.95, 0.68, 13.72], [3.48, 13.04, 1.89], [1.25, 4.87, 5.06], [2.78, 12.32, 5.47], [12.2, 8.31, 4.61], [1.32, 9.24, 3.11], [10.3, 5.84, 6.61], [6.17, 4.26, 4.18], [4.52, 5.68, 9.54], [10.32, 11.76, 12.86], [6.36, 5.16, 14.03], [13.0, 2.26, 5.21]]}}, "density": {"method": "The volume that VASP's r²SCAN+rVV10 gave after the learned potential's quench.", "known_error": "It was about 4% under the measured density in 32 chalcogenide glasses and films.", "g_per_cm3": 5.81}, "thermal_conductivity": {"method": "Calculated by the harmonic theory of Allen and Feldman, in r²SCAN+rVV10 without spin, by our plane-wave PAW DFT code. That relaxed the cell's atoms again at its volume, to 0.003 eV/Å, and found its force constants by perturbation theory, at 300 eV and Γ. They were interpolated to 4×4×4 wavevectors. The long-ranged forces of the Born charges are left out in this cell, where the filled and empty levels at that k-point, which may be a defect's, lie within 0.5 eV, and the levels there are smeared by 0.05 eV. A mode's diffusivity sums its couplings to the others by the heat flux, and we gave that sum's delta function a Gaussian's standard deviation of 0.35 meV, which is four spacings of the lower half of the modes. The modes have Bose–Einstein statistics, and the structure is frozen at every temperature. Anharmonicity, the long free paths of sound waves, any electrons' heat and a film's interfaces are left out.", "known_error": "It usually reads low, and it failed its check on changes. For about 35 chalcogenide glasses and films at room temperature, it gave a median of about 0.75 of the measured value, and 0.6 to 1.15 for eight in ten. Most bulk selenides read about 0.7, as did Ge₂Sb₂Te₅, the best-measured film, while one laboratory's films and two Te-rich glasses mostly read high. It followed the changes among bulk Ge–Ga–Se glasses, but among like tellurides it did worse than assuming none. Other temperatures are unchecked, and many such glasses soften or crystallise below 600 K.", "at_300_k_w_per_m_k": 0.18, "along_x_y_and_z_at_300_k_w_per_m_k": [0.187, 0.178, 0.175], "by_temperature_w_per_m_k": {"100 K": 0.166, "150 K": 0.174, "200 K": 0.178, "250 K": 0.179, "300 K": 0.18, "400 K": 0.181, "500 K": 0.181, "600 K": 0.182}}, "run_times": ["r²SCAN+rVV10 relaxation, perturbation theory and Allen–Feldman sums in our DFT code (97 atoms): 715 s on 16 vCPUs (AMD EPYC)."]}